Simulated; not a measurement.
{"formula": "CaLaAl3O7", "space_group": "P2_1", "property": "surface energy and band edges", "of": {"face": "(1 0 0)", "termination": "Ca, with half a plane of La at 0.13 Å and 2 O at 1.16 Å beneath it as cut"}, "method": {"name": "r²SCAN on a slab, with HSE06 for the band edges that are marked so", "program": "dft", "known_error": "In our tests on ten faces, ionisation energies were on average 0.4 eV off in HSE06 and 0.8 in r²SCAN, and up to 1.1 and 1.7 too low (MgO), and seven faces' affinities 0.3 and 0.4 eV off on average, and up to 0.9 and 1.2; the surface energy is untested."}, "notes": ["The band edges are the crystal's own, and leave out the face's states in the gap.", "The cut isn't flat, but goes round some atoms.", "The cut breaks 13.1 Ca–O (2.38 to 2.64 Å) and 13.1 La–O (2.48 to 2.78 Å) bonds per nm², for the two new faces together.", "The slab is bare and stoichiometric. A learned potential (PET-OMat) chose its cut and starting positions, from which r²SCAN relaxed it, with its middle held. A reconstruction may have been missed.", "The remaining notes are on the crystal's structure and ground state.", "The gap in r²SCAN is typically 20 to 30% too narrow, by our tests."], "values": {"surface_energy_J_per_m2": 1.44, "ionisation_energy_eV": 3.59, "electron_affinity_eV": -1.42, "ionisation_energy_hse06_eV": 4.25, "electron_affinity_hse06_eV": -1.75, "filled_surface_states_above_valence_top_eV": 0.39, "tensile_surface_stress_averaged_over_directions_N_per_m": -1.6, "outer_atoms_move_out_from_slab_middle_A": {"Ca": -0.82}}, "structure": {"cell": {"a": 5.158, "b": 7.807, "c": 7.796, "beta": 90.33}, "sites": [["Ca", "2a", 0.0209, 0, 0.4196], ["La", "2a", 0.0043, 0.6762, 0.0959], ["Al", "2a", 0.4636, 0.194, 0.5991], ["Al", "2a", 0.4579, 0.4813, 0.8853], ["Al", "2a", 0.5007, 0.8364, 0.757], ["O", "2a", 0.2064, 0.9734, 0.1057], ["O", "2a", 0.2004, 0.6922, 0.3877], ["O", "2a", 0.3109, 1.0043, 0.6728], ["O", "2a", 0.298, 0.4148, 0.0762], ["O", "2a", 0.3174, 0.233, 0.4002], ["O", "2a", 0.3061, 0.6799, 0.8534], ["O", "2a", 0.3183, 0.3487, 0.7311]], "relaxed_in": "r²SCAN", "starting_structure": "a calculated one from the Materials Project", "slab": {"atoms": 72, "thickness_A": 15.5, "surface_cell": {"a": 7.8, "b": 7.81, "gamma": 90.0}}}, "ground_state": {"method": "r²SCAN", "program": "dft", "energy_above_hull_meV_per_atom": 10, "magnetic_order": "none"}, "notes_on_the_results": {"notes": ["The slab's lowest empty level lies 2.0 eV below the crystal's conduction band. It isn't counted as a state of the face, since it is bound by under 0.7 eV, if at all, and so probably spreads into the vacuum.", "Another cut of this face gives 1.36 J/m²."]}, "run_times": {"this_property": ["The learned potential PET-OMat, first guess at the structure, which DFT may not use (24 atoms): 9 s on 4 vCPUs (Intel Xeon).", "The learned potential PET-OMat, screening and relaxations of candidate slabs, 4 runs (at most 128 atoms): from 84 s (1 face) to 10 min (14 faces) on 16 vCPUs, summing to 21 min.", "r²SCAN relaxation in a fixed cell, 2 runs (cell with vacuum): 70 s (48 atoms, 9 k-points, 6 steps) and 2.6 min (72 atoms, 6 k-points, 5 steps) on 4 vCPUs (Intel Xeon 6975P-C).", "r²SCAN relaxation in a fixed cell, 6 runs (cell with vacuum): from 24 s (48 atoms, 12 k-points, 6 steps) to 90 s (120 atoms, 6 k-points, 6 steps) on 16 vCPUs, summing to 4.3 min.", "r²SCAN single point, 9 runs: from 18 s (24 atoms, 54 k-points) to 2.7 min (72 atoms, 9 k-points, cell with vacuum) on 4 vCPUs, summing to 6.6 min.", "r²SCAN single point, 12 runs: from 15 s (48 atoms, 12 k-points, cell with vacuum) to 4.0 min (72 atoms, 77 k-points, cell with vacuum) on 16 vCPUs, summing to 11 min.", "r²SCAN single point with band energies, 4 runs (cell with vacuum): from 50 s (72 atoms, 9 k-points, bands at 16 k-points) to 93 s (120 atoms, 9 k-points, bands at 14 k-points) on 16 vCPUs (AMD EPYC), summing to 4.2 min.", "r²SCAN single point with band energies, 2 runs (24 atoms, bands at 1 k-point): 11 s (16 k-points) and 14 s (24 k-points) on 4 vCPUs (AMD EPYC).", "HSE06 single point, 5 runs: from 17 s (24 atoms, 16 k-points) to 90 s (72 atoms, 4 k-points, cell with vacuum) on 16 vCPUs (AMD EPYC), summing to 4.2 min.", "Together these used 13 vCPU-hours.", "These runs were for 6 cuts of its faces together."]}}